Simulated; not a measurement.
{"formula": "Cd2GeO4", "space_group": "Pnma", "property": "relaxed structure and ground state", "method": {"name": "r²SCAN", "program": "dft", "in_general": "The crystal is relaxed with density functional theory in a plane-wave PAW code, using r²SCAN, a meta-GGA functional, with spin. DFT starts from a learned potential's guess (PET-MAD or PET-OMat) where that lies near the starting structure, and from the starting structure too where the guess goes far. A few collinear magnetic orders are tried wherever a moment survives, and the relaxation keeps the starting symmetry unless such an order lowers it. All this is at 0 K, for perfectly ordered crystals, without zero-point energy, spin–orbit coupling, a Hubbard U or long-range dispersion forces."}, "structure": {"cell": {"a": 11.179, "b": 6.597, "c": 5.22}, "sites": [["Cd", "4a", 0, 0, 0], ["Cd", "4c", 0.2197, 0.25, 0.4883], ["Ge", "4c", 0.4017, 0.25, 0.933], ["O", "4c", 0.0471, 0.25, 0.7105], ["O", "4c", 0.4038, 0.25, 0.2668], ["O", "8d", 0.1652, 0.539, 0.2801]], "relaxed_in": "r²SCAN", "starting_structure": "a measured one from the Crystallography Open Database", "before_relaxation": {"space_group": "Pnma", "cell": {"a": 11.12, "b": 6.57, "c": 5.19}, "sites": [["Cd", "4a", 0, 0, 0], ["Cd", "4c", 0.221, 0.25, 0.478], ["Ge", "4c", 0.4, 0.25, 0.93], ["O", "4c", 0.041, 0.25, 0.706], ["O", "4c", 0.4, 0.25, 0.254], ["O", "8d", 0.164, 0.528, 0.276]]}}, "values": {"volume_Å3_per_atom": 13.75, "density_g_per_cm3": 6.24, "formation_energy_eV_per_atom": -1.568, "cohesive_energy_eV_per_atom": 4.05, "band_gap_eV": 1.75, "least_direct_gap_eV": 1.75, "magnetic_order": "none"}, "measured": ["Measured at an unlisted temperature: a = 11.120 Å, b = 6.570 Å and c = 5.190 Å (Kristallografiya 17, 217, 1972; COD 1525661). The relaxed volume is 1.5% larger. In the measured cell, the relaxed fractional coordinates put every atom within 0.08 Å of its measured place."], "notes_on_the_results": {"notes": ["Relaxed Cd₂GeO₄: space group Pnma, 28 atoms in the primitive cell, 13.75 Å³ per atom, 6.24 g/cm³", "Neighbours: Cd1 has 6 O (2 at 2.30, 2 at 2.31 and 2 at 2.37 Å) [CdO₆ octahedron, angles 72 to 108°]. Cd2 has 6 O at 2.25 to 2.43 Å [CdO₆ octahedron, angles 70 to 114°]. Ge has 4 O (1 at 1.74, 2 at 1.77 and 1 at 1.79 Å) [GeO₄ tetrahedron, angles 101 to 117°]. O1 has 1 Ge at 1.79 Å and 3 Cd (1 at 2.25 and 2 at 2.30 Å). O2 has 1 Ge at 1.74 Å and 3 Cd (2 at 2.31 and 1 at 2.36 Å). O3 has 1 Ge at 1.77 Å and 3 Cd (1 at 2.28, 1 at 2.37 and 1 at 2.43 Å). The shortest Cd–Ge distance is 3.01 Å and Cd–Cd 3.30 Å.", "Formation energy: −1.568 eV per atom, from hcp Cd (space group P6_3/mmc), Ge (space group Fd-3m) and O₂ molecules.", "Magnetism: no moments survive from a start with parallel spins.", "Band gap (r²SCAN): 1.75 eV, direct, at Γ."]}, "run_times": {"this_calculation": ["The learned potential PET-MAD, first guess at the structure, which DFT may not use (28 atoms): 11 s on 4 vCPUs (AMD EPYC).", "r²SCAN single point (28 atoms, 24 k-points, spin-polarised): 21 s on 4 vCPUs (AMD EPYC).", "r²SCAN single point (28 atoms, 108 k-points): 9 s on 16 vCPUs (AMD EPYC).", "r²SCAN relaxation (28 atoms, 24 k-points, 5 steps): 7 s on 16 vCPUs (AMD EPYC).", "r²SCAN single point with band energies (28 atoms, 24 k-points, bands at 54 k-points): 12 s on 16 vCPUs (AMD EPYC).", "r²SCAN single point with band energies (28 atoms, 24 k-points, bands at 4 k-points): 12 s on 4 vCPUs (AMD EPYC).", "Together these used 10 vCPU-minutes."]}}